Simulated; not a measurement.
{"property": "hyperfine couplings of a paramagnetic defect, as ESR and ENDOR would see them", "host": "diamond", "formula": "C", "defect": "Co on a site of C", "symbol": "Co_C", "charge": -2, "spin_S": "3/2", "method": "Every coupling is calculated by DFT, and not measured, in the plane-wave PAW program VASP 6.6.1 (a patched build), with the tensors as in Szász, Hornos, Marsman and Gali (Phys. Rev. B 88, 075202). Each is under its method's name: the screened hybrid HSE06; DD-PBE0, an unscreened hybrid with a share of 1/ε∞ = 0.173 of exact exchange (with ε∞ from r²SCAN in our DFT code); the meta-GGA r²SCAN; or the GGA PBEsol. With less exact exchange a trapped carrier tends to spread further. The cell has 216 sites, on r²SCAN's lattice from our DFT code, with the Γ point alone, a cutoff of 400 eV and the PAW files C and Co_pv. The starting structure and the spin came from an earlier search over sites, shapes and spins, in r²SCAN and HSE06 in our DFT code. HSE06 relaxed it at that spin, aiming at forces under 0.05 eV/Å. Each method was then made self-consistent at that one structure and spin, from HSE06's orbitals. The contact term includes VASP's perturbative term for the core's polarisation at C and Co, which VASP finds with a GGA's potential in every method. No zero-field splitting is given, since this method can't give one for spins on heavier atoms or on separate anions. The calculation is scalar-relativistic, with no spin–orbit coupling, and so has no g shift and no orbital term. It has no vibrations either. Nuclear spins, moments and abundances are from EasySpin's table, after Stone (IAEA INDC(NDS)-0658 and 0650).", "lab_check": "For transition-metal guests' own nuclei, the method missed its check against 28 measured couplings: HSE06's median error in a coupling's size was 39%, with 8 within 30%. DD-PBE0's was 39%, r²SCAN's 51% and PBEsol's 48%. Even the 16 d³ and d⁵ ions of V to Fe, which have little orbital moment, were all too small in size in HSE06, by 30 to 57%. The 5 d⁷ and d⁸ ions of Co, Ni and Cu, whose orbital term is left out, were all too large, by 15 to 216%. For nuclei other than transition-metal guests' own, the method passed its check against 73 measured couplings of 45 centres: HSE06's median error in a coupling's size was 7%, with 65 within 30%. DD-PBE0's was 7%, r²SCAN's 10% and PBEsol's 19%. HSE06's median error in 16 measured quadrupole couplings' sizes was 8%, and 58 of 71 centres had the point group of their source's model. Signs weren't checked, and many of the measured values were read from abstracts or from others' tables. Another 8 measured centres have no finished calculation.", "known_error": "In tests in HSE06 on a few centres, the largest coupling of the atom with the most spin changed by up to 7% in a cell twice as large (5 centres, in SiC, AlN, Si₃N₄ and HfO₂), by up to 3% with a higher cutoff and finer grids (9 centres), and by under 1% when relaxed further (10). In the first two of those tests, weaker couplings changed by up to 11% and 6%. All of those were at the Γ point. For five more centres in smaller cells of InGaZnO₄, In₂O₃ and ZnO, three of them at a mean-value point, the higher cutoff and finer grids changed none by over 4%. In narrower gaps the spin reaches further, and the errors are larger: for Se⁺ in Si, in PBEsol, 512 sites on a mesh changed the nearest Si's coupling by about 20%, and a weaker one by over a factor of two. Each PAW file was tested on a few small radicals or free ions, against all-electron X2C in PySCF in the same functional, with the coupling's operator by our own code. Each isotope below has VASP's error in a for the worst test with s-like spin, and for the worst with pure p or d spin, whose a comes from polarisation alone, where there was such a test. Those errors are percentages of the all-electron HSE06 value, and a positive one lies on the side away from zero. With p or d spin, much of r²SCAN's and PBEsol's difference from HSE06 in a is this error in the core's treatment, so b and the atoms' spins compare the functionals more fairly. The field gradients weren't tested in that way. Quadrupole couplings of B, Zn, Ga, Ge and In may be somewhat off. Searching 47 defects again, with three times the random moves, found a state that was over 0.1 eV lower at 5 of their 154 stable charges (3%), all in oxides.", "definitions": "Couplings are for H = S·A·I, with the state's whole spin S, and include the sign of the isotope's magnetic moment. The isotropic part a is the contact term. The axial part b is half of the dipolar principal value of largest size, so an axial tensor has a + 2b along its axis and a − b across it. At g = 2, 28.0 MHz splits a line by 1 mT. Vzz is the electric field gradient's principal value of largest size, and η is |Vxx − Vyy|/|Vzz|. In the methods other than HSE06, b and Vzz are from the principal values whose axes lie nearest to HSE06's. An atom's spin is the net spin, in electrons, of all the space that is nearer to it than to any other atom, so a vacancy's is shared among its neighbours. The parts by angular momentum are those within its PAW sphere, which misses much of a diffuse orbital and can take in some of a neighbour's. Places are in Å from the defect's middle. They and the axes are in the Cartesian frame of the primitive cell below. A small v is a vacancy.", "notes": ["Spin lies in the d shell of Co. Except in high-spin d⁵ and octahedral d³, the missing orbital term can change its couplings by up to a factor of three, or even their sign."], "structure_in_HSE06": {"in_words": "One Co lies on a 4-fold site of C, with 4 C at 1.78 Å.", "atoms_as_element_x_y_z_spin": ["Co 0.00 0.00 0.00 2.02", "C -1.03 1.03 -1.03 0.11", "C -1.03 -1.03 1.03 0.11", "C 1.03 -1.03 -1.03 0.11", "C 1.03 1.03 1.03 0.11"]}, "spin_on_all_atoms_by_element": {"HSE06": {"C": 0.97, "Co": 2.02}, "DD-PBE0": {"C": 1.09, "Co": 1.91}, "r²SCAN": {"C": 1.19, "Co": 1.8}, "PBEsol": {"C": 1.42, "Co": 1.58}}, "isotopes": {"⁵⁹Co": {"I": "7/2", "γ/2π_MHz/T": 10.077, "Q_barn": 0.42, "natural_abundance_percent": 100.0, "tests_on_radicals": {"with pure d spin": {"all_electron_a_in_HSE06_MHz": -307, "VASP's_error_percent": {"HSE06": 6, "r²SCAN": 34, "PBEsol": 7}}}}, "¹³C": {"I": "1/2", "γ/2π_MHz/T": 10.708, "natural_abundance_percent": 1.07, "tests_on_radicals": {"with s-like spin": {"all_electron_a_in_HSE06_MHz": 288, "VASP's_error_percent": {"HSE06": 1, "r²SCAN": 9, "PBEsol": 5}}, "with pure p spin": {"all_electron_a_in_HSE06_MHz": 83.2, "VASP's_error_percent": {"HSE06": 5, "r²SCAN": 40, "PBEsol": 19}}, "VASP's_error_in_b_in_HSE06_percent": 3}}}, "about_the_shells": "No symmetry was imposed on the runs. The approximate point group has those of the crystal's operations that keep the nearby atoms within 0.07 Å (0.2 Å in a flexible network, if its bonds match), and the main spins and their couplings within 15%, in HSE06 or on a mesh if one was run. Spins and tensors are averaged over it, since the supercell and its k-point often have less symmetry than the defect. Where they split like nuclei by more than that, the group found is too low. A shell is the nuclei of one element that lie about as far from the defect's middle and whose principal values match within about 5% of the largest, by symmetry or by chance. Its values are their mean, and its place, neighbours and axis are those of one of them. Only the defect's own atoms, those with the most spin and the most strongly coupled are given, and none that lies nearly as close to the defect's image in the next cell. The values are for one frozen structure, whose spin can be gathered on fewer atoms than ESR finds. A real centre that hops or tunnels between like distortions shows their average, and one on another of the host's sites may differ.", "approximate_point_group": "Td", "shells": [{"nucleus": "⁵⁹Co", "count": 1, "role": "the defect's own and the one with the most spin in HSE06", "place_Å": "0.00 0.00 0.00", "neighbours": "4 C at 1.78 Å", "spin_on_each_atom": {"HSE06": 2.023, "DD-PBE0": 1.914, "r²SCAN": 1.805, "PBEsol": 1.581}, "spin_in_its_sphere_in_HSE06": {"s": 0.009, "p": 0.296, "d": 1.705}, "isotropic_a_MHz": {"HSE06": -56.4, "DD-PBE0": -51.8, "r²SCAN": -39.4, "PBEsol": -29.1}, "core's_part_of_a_in_HSE06_MHz": -138, "axial_b_MHz": {"HSE06": 0.0, "DD-PBE0": 0.0, "r²SCAN": 0.0, "PBEsol": 0.0}, "principal_values_in_HSE06_MHz": [-56.4, -56.4, -56.4], "quadrupole_coupling_eQVzz/h_MHz": {"HSE06": 0.0, "DD-PBE0": 0.0, "r²SCAN": 0.0, "PBEsol": 0.0}}, {"nucleus": "¹³C", "count": 4, "place_Å": "-1.03 1.03 -1.03", "from_the_nearest_atom_with_the_most_spin_Å": 1.78, "neighbours": "3 C at 1.49 Å and 1 Co at 1.78 Å", "spin_on_each_atom": {"HSE06": 0.115, "DD-PBE0": 0.129, "r²SCAN": 0.146, "PBEsol": 0.164}, "spin_in_its_sphere_in_HSE06": {"p": 0.059}, "isotropic_a_MHz": {"HSE06": -5.14, "DD-PBE0": -4.51, "r²SCAN": -0.67, "PBEsol": -2.68}, "core's_part_of_a_in_HSE06_MHz": -5.06, "axial_b_MHz": {"HSE06": 5.55, "DD-PBE0": 5.95, "r²SCAN": 6.81, "PBEsol": 6.86}, "principal_values_in_HSE06_MHz": [-10.7, -10.7, 5.97], "axis_of_b_in_HSE06": "0.58 -0.58 0.58"}, {"nucleus": "¹³C", "count": 12, "place_Å": "-2.70 0.89 -2.70", "from_the_nearest_atom_with_the_most_spin_Å": 3.92, "neighbours": "4 C at 1.52 to 1.55 Å", "spin_on_each_atom": {"HSE06": 0.015, "DD-PBE0": 0.017, "r²SCAN": 0.019, "PBEsol": 0.021}, "spin_in_its_sphere_in_HSE06": {"s": 0.003, "p": 0.009}, "isotropic_a_MHz": {"HSE06": 7.55, "DD-PBE0": 8.23, "r²SCAN": 10.0, "PBEsol": 10.7}, "core's_part_of_a_in_HSE06_MHz": -0.47, "axial_b_MHz": {"HSE06": 0.74, "DD-PBE0": 0.78, "r²SCAN": 0.85, "PBEsol": 0.87}, "principal_values_in_HSE06_MHz": [9.03, 6.81, 6.8], "axis_of_b_in_HSE06": "0.62 -0.49 0.62"}, {"nucleus": "¹³C", "count": 12, "place_Å": "-2.67 0.89 0.89", "from_the_nearest_atom_with_the_most_spin_Å": 2.95, "neighbours": "4 C at 1.54 to 1.56 Å", "spin_on_each_atom": {"HSE06": 0.009, "DD-PBE0": 0.01, "r²SCAN": 0.011, "PBEsol": 0.011}, "spin_in_its_sphere_in_HSE06": {"s": 0.001, "p": 0.005}, "isotropic_a_MHz": {"HSE06": 2.26, "DD-PBE0": 2.36, "r²SCAN": 2.91, "PBEsol": 2.57}, "core's_part_of_a_in_HSE06_MHz": -0.35, "axial_b_MHz": {"HSE06": 0.54, "DD-PBE0": 0.52, "r²SCAN": 0.47, "PBEsol": 0.43}, "principal_values_in_HSE06_MHz": [3.35, 1.9, 1.53], "axis_of_b_in_HSE06": "0.95 -0.21 -0.21"}, {"nucleus": "¹³C", "count": 12, "place_Å": "-1.81 0.02 -1.81", "from_the_nearest_atom_with_the_most_spin_Å": 2.56, "neighbours": "4 C at 1.49 to 1.56 Å", "spin_on_each_atom": {"HSE06": 0.012, "DD-PBE0": 0.014, "r²SCAN": 0.012, "PBEsol": 0.018}, "spin_in_its_sphere_in_HSE06": {"p": -0.002}, "isotropic_a_MHz": {"HSE06": 0.37, "DD-PBE0": 0.48, "r²SCAN": -0.06, "PBEsol": 0.54}, "core's_part_of_a_in_HSE06_MHz": 0.19, "axial_b_MHz": {"HSE06": 0.85, "DD-PBE0": 0.83, "r²SCAN": 0.79, "PBEsol": 0.76}, "principal_values_in_HSE06_MHz": [2.08, -0.72, -0.24], "axis_of_b_in_HSE06": "0.70 0.17 0.70"}, {"nucleus": "¹³C", "count": 4, "place_Å": "2.67 -2.67 2.67", "from_the_nearest_atom_with_the_most_spin_Å": 4.62, "neighbours": "4 C at 1.54 Å", "spin_on_each_atom": {"HSE06": 0.001, "DD-PBE0": 0.001, "r²SCAN": 0.002, "PBEsol": 0.002}, "isotropic_a_MHz": {"HSE06": 1.18, "DD-PBE0": 1.45, "r²SCAN": 2.05, "PBEsol": 2.93}, "core's_part_of_a_in_HSE06_MHz": 0.0, "axial_b_MHz": {"HSE06": 0.15, "DD-PBE0": 0.15, "r²SCAN": 0.14, "PBEsol": 0.14}, "principal_values_in_HSE06_MHz": [1.48, 1.03, 1.03], "axis_of_b_in_HSE06": "0.58 -0.58 0.58"}, {"nucleus": "¹³C", "count": 12, "place_Å": "3.58 -3.58 0.00", "from_the_nearest_atom_with_the_most_spin_Å": 5.06, "neighbours": "4 C at 1.52 to 1.54 Å", "spin_on_each_atom": {"HSE06": 0.003, "DD-PBE0": 0.003, "r²SCAN": 0.004, "PBEsol": 0.004}, "spin_in_its_sphere_in_HSE06": {"p": 0.002}, "isotropic_a_MHz": {"HSE06": 0.74, "DD-PBE0": 0.75, "r²SCAN": 0.82, "PBEsol": 0.6}, "core's_part_of_a_in_HSE06_MHz": -0.12, "axial_b_MHz": {"HSE06": 0.23, "DD-PBE0": 0.24, "r²SCAN": 0.27, "PBEsol": 0.28}, "principal_values_in_HSE06_MHz": [1.2, 0.56, 0.47], "axis_of_b_in_HSE06": "-0.69 0.69 -0.24"}, {"nucleus": "¹³C", "count": 6, "place_Å": "-3.56 0.00 0.00", "from_the_nearest_atom_with_the_most_spin_Å": 3.56, "neighbours": "4 C at 1.54 Å", "spin_on_each_atom": {"HSE06": -0.001, "DD-PBE0": 0.0, "r²SCAN": -0.001, "PBEsol": 0.0}, "spin_in_its_sphere_in_HSE06": {"p": -0.001}, "isotropic_a_MHz": {"HSE06": -0.35, "DD-PBE0": -0.34, "r²SCAN": -0.56, "PBEsol": -0.33}, "core's_part_of_a_in_HSE06_MHz": 0.04, "axial_b_MHz": {"HSE06": 0.38, "DD-PBE0": 0.37, "r²SCAN": 0.36, "PBEsol": 0.34}, "principal_values_in_HSE06_MHz": [-0.77, -0.69, 0.42], "axis_of_b_in_HSE06": "1.00 0.00 0.00"}], "agreement_between_methods": {"about": "Each is against HSE06. The overlap is 1 − Σ|s − s′|/Σ(|s| + |s′|) over all atoms, and is 1 where their spins are the same. The counts and the mean are over the shells above that have a principal value of 5 MHz or more in HSE06, and the mean is of the changes' sizes, in the principal value whose axis lies nearest to that of HSE06's largest.", "DD-PBE0": {"overlap_of_the_atoms'_spins": 0.96, "shells_with_the_same_sign_of_a": "3 of 3", "same_strongest_shell": true, "mean_change_in_the_largest_principal_value_percent": 6}, "r²SCAN": {"overlap_of_the_atoms'_spins": 0.92, "shells_with_the_same_sign_of_a": "3 of 3", "same_strongest_shell": true, "mean_change_in_the_largest_principal_value_percent": 30}, "PBEsol": {"overlap_of_the_atoms'_spins": 0.85, "shells_with_the_same_sign_of_a": "3 of 3", "same_strongest_shell": true, "mean_change_in_the_largest_principal_value_percent": 33}}, "host_crystal": {"space_group": "Fd-3m", "primitive_cell_Å": ["0.0000 1.7799 -1.7799", "-1.7799 -1.7799 0.0000", "0.0000 1.7799 1.7799"], "supercell_matrix": [[-3, 0, 3], [-3, 0, -3], [-3, -6, -3]], "nearest_image_Å": 10.7}, "run_times": ["a rough start in PBEsol or PBEsol+U, an HSE06 relaxation, and the couplings in HSE06 and then in the three other methods, in VASP (216 atoms): 1,851 s on 16 vCPUs (Intel Xeon)."]}